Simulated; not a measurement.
{"formula": "BeAl2O4", "space_group": "Pnma", "property": "the elastic constants, and the bulk, shear and Young's moduli", "method": {"name": "small strains, starting from the crystal as relaxed in SCAN", "program": "VASP 6.6.1", "run_in": "SCAN", "as_run": ["VASP strained the relaxed crystal, in SCAN."], "in_general": "The cell is strained slightly along each independent direction, its atoms are relaxed, and the elastic constants are read from the stresses, in the ground state's own method and magnetic order. The moduli are Hill's means for a dense polycrystal at 0 K. They say how a perfect crystal gives at first, and nothing of when it yields or breaks. Our DFT code, VASP or ABINIT gives the forces and stresses, and our own scripts fit the constants to them. Outside our DFT code they also relax the atoms, and they correct VASP's stress for its cutoff."}, "notes": ["VASP strained the relaxed crystal, in SCAN."], "structure": {"cell": {"a": 9.381, "b": 5.463, "c": 4.414}, "sites": [["Be", "4c", 0.0925, 0.25, 0.4333], ["Al", "4a", 0, 0, 0], ["Al", "4c", 0.2724, 0.25, 0.9948], ["O", "4c", 0.0902, 0.25, 0.7868], ["O", "4c", 0.4329, 0.25, 0.2417], ["O", "8d", 0.1631, 0.0156, 0.2565]], "relaxed_in": "SCAN", "starting_structure": "a measured one from the Crystallography Open Database"}, "values": {"bulk_modulus_in_GPa": 240, "shear_modulus_in_GPa": 166, "Young's_modulus_in_GPa": 404}, "notes_on_the_results": {"notes": ["Elastic constants in GPa (atoms relaxed under strains of about 1%, x along a and y in the plane of a and b): C₁₁ = 452, C₁₂ = 129, C₁₃ = 112, C₂₂ = 479, C₂₃ = 106, C₃₃ = 542, C₄₄ = 152, C₅₅ = 159, C₆₆ = 148.", "A polycrystal, by Hill's mean: bulk modulus 240 GPa, shear modulus 166 GPa, Young's modulus 404 GPa, Poisson's ratio 0.22."]}, "run_times": {"this_calculation": ["The learned potential PET-OMat, finite-difference Hessian to precondition DFT's relaxation, 6 runs (28 atoms): 16 to 21 s each on 4 vCPUs (AMD EPYC), summing to 1.8 min.", "VASP, SCAN relaxation in a fixed cell for the elastic constants, 6 runs (28 atoms, 80 k-points): from 4.4 min (3 steps) to 8.2 min (4 steps) on 16 vCPUs, summing to 36 min.", "Together these used 9.7 vCPU-hours."]}}